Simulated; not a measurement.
{"series": "Added H atoms in amorphous In–Ga–Zn oxide (In:Ga:Zn = 2:1:2)", "what_changes": "the site", "about": "These values are gathered from the members' own records, and the series may have further members that aren't given here. A pair of members is compared in the methods that have both. The methods disagree on it if two put it in opposite orders, each by more than any stated margin, and it's otherwise too close to tell if one is within that margin. Signs are counted likewise. A percentage is null where the mean size is within the margin. Agreement between methods doesn't show that they're right.", "quantities": [{"quantity": "the level (+1/−1) from the conduction edge, in eV"}, {"quantity": "the level (+1/−1) from the conduction edge once each charge has made the most downhill of its lowest few hops, if any, in eV"}, {"quantity": "the formation energy at charge +1, in eV"}, {"quantity": "the formation energy at charge −1, in eV"}, {"quantity": "the level (+1/−1) from the conduction edge with H⁻ alone at −1, in eV"}, {"quantity": "the formation energy at charge −1 with H⁻ alone, in eV"}, {"quantity": "the energy at charge −1 of the hydroxyl beside trapped electrons, over H⁻'s, in eV"}, {"quantity": "the barrier of the lowest hop found at charge +1 (the proton moves to another O), in eV", "methods_and_checks": ["Plane-wave PAW DFT, in periodic amorphous cells of about 72 metal atoms that a learned potential quenched and r²SCAN relaxed. r²SCAN found the structures, and the hybrids are single points there. DD-PBE0 has 1/ε∞ of exact exchange, and HISS is a double range-separated hybrid. \"HSE06, relaxed\" is no single point, but has each structure converged again in HSE06. At each charge DFT relaxed starting structures about the site, and for a full shell that stayed there a learned potential proposed more. The lowest form at the site was taken, which needn't be the lowest in the cell. Where hops were searched, it then settled, step by step, into any lower minimum that it reaches with its electrons kept, either over less than 0.2 eV or, if that minimum is no hop away, by a way no higher than its lowest hop. Values are for the settled form unless they say otherwise. H was searched throughout one sphere, of radius 3.5 Å about an O, so its forms lie at different places. At +1 it's a hydroxyl. At −1 it was searched as H⁻ on metal, and separately as a hydroxyl beside two electrons that metals trap within 4.2 Å of the H, and a level takes the lower of those in each method unless it says otherwise. That second search mostly began by drawing two metals together as the O between them made way. It had no learned potential, hops or settling, so how fast its form arises is unknown, and charge 0 wasn't started from it. A hop moves an O or H by over 1.5 Å to another site, or changes what an H is bonded to. It keeps any trapped electrons at every minimum and saddle on its way, and in r²SCAN has a barrier back of at least 0.15 eV. Its barrier is r²SCAN's highest saddle over the start, with no zero-point energy or correction for images. Where it has several, those within 0.1 eV of that one were tested too, and some lower ones, as where its prefactor is large. Its rate adds the waiting time over any of them that lengthens the wait by a quarter or more in some method. An untested one may still be the slowest. A rate is along that one way, and counts no time in any minimum but the start. A hop's end may fall further. A single hop may be undone, so these aren't the activation energies of diffusion. A hop is a site's lowest of its sort in r²SCAN, even where the defect would sooner ionise. A site has no value where none of that sort was converged, and may have none where its search suggests a lower one, so those that have one needn't be typical. Nor has it one in a method in which the hop is shallow, with a filled level at its start or a counted saddle over the conduction edge or within 0.3 eV of it. Against the RPA at the same structures, 36 barriers of defects with H were on average 12% lower in r²SCAN, and 7 to 8% in HSE06 and DD-PBE0, while HISS's scattered by 12%. For 24 of bare vacancies, the root mean square difference was 5% in HSE06 and DD-PBE0, 10% in r²SCAN and 14% in HISS. Converged again in cells eight times as large, in r²SCAN at the lower cutoff, 61 barriers moved by 0.10 eV (root mean square; 12% of their mean), and most where the defect rearranges the film widely. Nine more had saddles whose filled level lay over r²SCAN's conduction edge or within 0.3 eV of it, and at least four of those ionised. Even with their electrons kept at the defect, the nine fell by 25% on average (17% in HSE06 at those structures), and two by over 75%. We found no measurement of single hops in a film, or of H⁻'s, so only H⁺'s long-range diffusion was tested. For H⁺ in crystalline In₂O₃, HSE06's diffusivity at 450 °C was 6 times the measured one, within our bar of 30 times, but its activation energy was 44% (0.21 eV) too high, which misses our bar of 25%. In amorphous InGaZnO₄, HSE06's diffusivity (a geometric mean of eight cells) was off from four measured ones by a factor of 12 (from the logarithms' root mean square), within the bar of 30, being about 12 times too low at 100 °C and 19 times too high at 400. Its activation energy was 54% (0.44 eV) over the slope through those four, which misses the bar of 25%, and the other methods' were 46 to 68% over. The search was widened after the first comparison, in which HSE06 had a factor of 14 and 61%. The four are from one study, by way of a later paper's figure, of films rich in H whose ratio we took to be 1:1:1, and don't lie on one line: deuterium's slope up to 200 °C is 0.89 eV, and H's from 300 °C is 1.29. In crystalline ZnO, where we set no bar as measured slopes disagree, HSE06's diffusivity at 300 °C was about 85 times two measured ones, which traps may lower. Models of films' anneals and transistors' drift that were built on like calculations have missed their tests against measurements."], "members": [{"member": "cell 1, site 73", "note": "Its own metals are InGaZn.", "r²SCAN": 0.78, "HSE06": 0.83, "DD-PBE0": 0.83, "HISS": 0.8, "HSE06, relaxed": 0.83}, {"member": "cell 1, site 77", "note": "Its own metals are In2Zn.", "r²SCAN": 0.6, "HSE06": 0.62, "DD-PBE0": 0.63, "HISS": 0.69, "HSE06, relaxed": 0.63}, {"member": "cell 1, site 81", "note": "Its own metals are In2Zn.", "r²SCAN": 0.6, "HSE06": 0.62, "DD-PBE0": 0.63, "HISS": 0.69, "HSE06, relaxed": 0.63}, {"member": "cell 1, site 93", "note": "Its own metals are In2Zn.", "HSE06": 0.89, "DD-PBE0": 0.91, "HSE06, relaxed": 0.89}, {"member": "cell 2, site 93", "note": "Its own metals are In2.", "r²SCAN": 1.15, "HSE06": 1.28, "DD-PBE0": 1.3, "HISS": 1.52, "HSE06, relaxed": 1.28}, {"member": "cell 2, site 97", "note": "Its own metals are In2.", "r²SCAN": 1.15, "HSE06": 1.28, "DD-PBE0": 1.3, "HISS": 1.52, "HSE06, relaxed": 1.28}, {"member": "cell 3, site 115", "note": "Its own metals are In2.", "r²SCAN": 0.76, "HSE06": 0.77, "DD-PBE0": 0.78, "HSE06, relaxed": 0.8}, {"member": "cell 3, site 116", "note": "Its own metals are GaZn2.", "r²SCAN": 0.66, "HSE06": 0.73, "DD-PBE0": 0.74, "HISS": 0.81, "HSE06, relaxed": 0.74}, {"member": "cell 3, site 140", "note": "Its own metals are InZn.", "HSE06": 0.36, "DD-PBE0": 0.36, "HISS": 0.31}, {"member": "cell 3, site 75", "note": "Its own metals are InZn.", "r²SCAN": 0.74, "HSE06": 0.81, "DD-PBE0": 0.81}, {"member": "cell 4, site 117", "note": "Its own metals are In2Zn.", "r²SCAN": 0.79, "HISS": 0.78}, {"member": "cell 4, site 146", "note": "Its own metals are InZn2.", "r²SCAN": 0.53, "HSE06": 0.59, "DD-PBE0": 0.61, "HISS": 0.74, "HSE06, relaxed": 0.6}, {"member": "cell 4, site 157", "note": "Its own metals are In3.", "r²SCAN": 0.55, "HSE06": 0.55, "DD-PBE0": 0.56}, {"member": "cell 4, site 93", "note": "Its own metals are In2.", "r²SCAN": 0.8, "HSE06": 0.83, "HISS": 0.83, "HSE06, relaxed": 0.85}, {"member": "cell 5, site 114", "note": "Its own metals are In2Zn.", "r²SCAN": 0.84, "HSE06": 0.86, "DD-PBE0": 0.86, "HISS": 0.89, "HSE06, relaxed": 0.85}, {"member": "cell 5, site 126", "note": "Its own metals are In2Ga.", "r²SCAN": 0.64, "HSE06": 0.81, "DD-PBE0": 0.84, "HISS": 1.05, "HSE06, relaxed": 0.8}, {"member": "cell 5, site 157", "note": "Its own metals are In2Ga.", "r²SCAN": 0.86, "HSE06": 1.04, "DD-PBE0": 1.06, "HISS": 1.25, "HSE06, relaxed": 1.04}, {"member": "cell 6, site 117", "note": "Its own metals are In2Zn.", "r²SCAN": 0.94, "HSE06": 1.1, "DD-PBE0": 1.14, "HISS": 1.42, "HSE06, relaxed": 1.1}, {"member": "cell 6, site 137", "note": "Its own metals are InZn2.", "r²SCAN": 0.87, "HSE06": 0.98, "DD-PBE0": 1.0, "HISS": 1.15, "HSE06, relaxed": 0.97}, {"member": "cell 6, site 78", "note": "Its own metals are In2Zn.", "r²SCAN": 0.52, "DD-PBE0": 0.55, "HISS": 0.62}, {"member": "cell 6, site 87", "note": "Its own metals are InZn.", "r²SCAN": 0.56, "HSE06": 0.58, "DD-PBE0": 0.58, "HISS": 0.61, "HSE06, relaxed": 0.59}, {"member": "cell 7, site 105", "note": "Its own metals are Zn3.", "r²SCAN": 0.28, "HSE06": 0.39, "DD-PBE0": 0.42, "HISS": 0.6, "HSE06, relaxed": 0.37}, {"member": "cell 7, site 113", "note": "Its own metals are GaZn.", "r²SCAN": 0.29, "HSE06": 0.31, "DD-PBE0": 0.33, "HISS": 0.38, "HSE06, relaxed": 0.31}, {"member": "cell 7, site 159", "note": "Its own metals are In2.", "r²SCAN": 0.81, "HSE06": 0.98, "DD-PBE0": 1.01, "HISS": 1.22, "HSE06, relaxed": 0.96}, {"member": "cell 7, site 71", "note": "Its own metals are In2Ga.", "HSE06": 0.48, "DD-PBE0": 0.49, "HISS": 0.52, "HSE06, relaxed": 0.5}]}, {"quantity": "the barrier of the lowest hop found at charge −1 (H moves among the metals), in eV", "methods_and_checks": ["Plane-wave PAW DFT, in periodic amorphous cells of about 72 metal atoms that a learned potential quenched and r²SCAN relaxed. r²SCAN found the structures, and the hybrids are single points there. DD-PBE0 has 1/ε∞ of exact exchange, and HISS is a double range-separated hybrid. \"HSE06, relaxed\" is no single point, but has each structure converged again in HSE06. At each charge DFT relaxed starting structures about the site, and for a full shell that stayed there a learned potential proposed more. The lowest form at the site was taken, which needn't be the lowest in the cell. Where hops were searched, it then settled, step by step, into any lower minimum that it reaches with its electrons kept, either over less than 0.2 eV or, if that minimum is no hop away, by a way no higher than its lowest hop. Values are for the settled form unless they say otherwise. H was searched throughout one sphere, of radius 3.5 Å about an O, so its forms lie at different places. At +1 it's a hydroxyl. At −1 it was searched as H⁻ on metal, and separately as a hydroxyl beside two electrons that metals trap within 4.2 Å of the H, and a level takes the lower of those in each method unless it says otherwise. That second search mostly began by drawing two metals together as the O between them made way. It had no learned potential, hops or settling, so how fast its form arises is unknown, and charge 0 wasn't started from it. A hop moves an O or H by over 1.5 Å to another site, or changes what an H is bonded to. It keeps any trapped electrons at every minimum and saddle on its way, and in r²SCAN has a barrier back of at least 0.15 eV. Its barrier is r²SCAN's highest saddle over the start, with no zero-point energy or correction for images. Where it has several, those within 0.1 eV of that one were tested too, and some lower ones, as where its prefactor is large. Its rate adds the waiting time over any of them that lengthens the wait by a quarter or more in some method. An untested one may still be the slowest. A rate is along that one way, and counts no time in any minimum but the start. A hop's end may fall further. A single hop may be undone, so these aren't the activation energies of diffusion. A hop is a site's lowest of its sort in r²SCAN, even where the defect would sooner ionise. A site has no value where none of that sort was converged, and may have none where its search suggests a lower one, so those that have one needn't be typical. Nor has it one in a method in which the hop is shallow, with a filled level at its start or a counted saddle over the conduction edge or within 0.3 eV of it. Against the RPA at the same structures, 36 barriers of defects with H were on average 12% lower in r²SCAN, and 7 to 8% in HSE06 and DD-PBE0, while HISS's scattered by 12%. For 24 of bare vacancies, the root mean square difference was 5% in HSE06 and DD-PBE0, 10% in r²SCAN and 14% in HISS. Converged again in cells eight times as large, in r²SCAN at the lower cutoff, 61 barriers moved by 0.10 eV (root mean square; 12% of their mean), and most where the defect rearranges the film widely. Nine more had saddles whose filled level lay over r²SCAN's conduction edge or within 0.3 eV of it, and at least four of those ionised. Even with their electrons kept at the defect, the nine fell by 25% on average (17% in HSE06 at those structures), and two by over 75%. We found no measurement of single hops in a film, or of H⁻'s, so only H⁺'s long-range diffusion was tested. For H⁺ in crystalline In₂O₃, HSE06's diffusivity at 450 °C was 6 times the measured one, within our bar of 30 times, but its activation energy was 44% (0.21 eV) too high, which misses our bar of 25%. In amorphous InGaZnO₄, HSE06's diffusivity (a geometric mean of eight cells) was off from four measured ones by a factor of 12 (from the logarithms' root mean square), within the bar of 30, being about 12 times too low at 100 °C and 19 times too high at 400. Its activation energy was 54% (0.44 eV) over the slope through those four, which misses the bar of 25%, and the other methods' were 46 to 68% over. The search was widened after the first comparison, in which HSE06 had a factor of 14 and 61%. The four are from one study, by way of a later paper's figure, of films rich in H whose ratio we took to be 1:1:1, and don't lie on one line: deuterium's slope up to 200 °C is 0.89 eV, and H's from 300 °C is 1.29. In crystalline ZnO, where we set no bar as measured slopes disagree, HSE06's diffusivity at 300 °C was about 85 times two measured ones, which traps may lower. Models of films' anneals and transistors' drift that were built on like calculations have missed their tests against measurements."], "members": [{"member": "cell 1, site 73", "note": "Its own metals are Zn2.", "r²SCAN": 0.45, "DD-PBE0": 0.47, "HISS": 0.52}, {"member": "cell 1, site 77", "note": "Its own metals are InGa. In r²SCAN it would probably ionise first.", "r²SCAN": 1.01, "HSE06": 1.05, "DD-PBE0": 1.06, "HISS": 1.14, "HSE06, relaxed": 1.04}, {"member": "cell 1, site 81", "note": "Its own metals are InZn.", "r²SCAN": 0.79, "HSE06": 0.74, "DD-PBE0": 0.74, "HISS": 0.81, "HSE06, relaxed": 0.72}, {"member": "cell 1, site 93", "note": "Its own metals are InZn.", "r²SCAN": 0.53, "DD-PBE0": 0.52, "HISS": 0.61, "HSE06, relaxed": 0.52}, {"member": "cell 2, site 106", "note": "Its own metals are InZn.", "r²SCAN": 0.66, "HSE06": 0.73, "DD-PBE0": 0.73, "HISS": 0.85}, {"member": "cell 2, site 87", "note": "Its own metals are InZn.", "HSE06": 1.09, "DD-PBE0": 1.1, "HISS": 1.17, "HSE06, relaxed": 1.1}, {"member": "cell 2, site 93", "note": "Its own metals are GaZn.", "HSE06": 1.01, "DD-PBE0": 1.02, "HISS": 1.1, "HSE06, relaxed": 0.99}, {"member": "cell 2, site 97", "note": "Its own metals are In2. In r²SCAN it would probably ionise first.", "r²SCAN": 1.23, "HSE06": 1.22, "DD-PBE0": 1.22, "HISS": 1.22, "HSE06, relaxed": 1.22}, {"member": "cell 3, site 115", "note": "Its own metals are In2.", "r²SCAN": 0.33, "HSE06": 0.38, "DD-PBE0": 0.39, "HISS": 0.47}, {"member": "cell 3, site 116", "note": "Its own metals are In2Zn. In r²SCAN it would probably ionise first.", "r²SCAN": 0.71, "HSE06": 0.86, "HISS": 1.04, "HSE06, relaxed": 0.87}, {"member": "cell 3, site 140", "note": "Its own metals are Zn2. In r²SCAN it would probably ionise first.", "HSE06": 1.14, "DD-PBE0": 1.14, "HISS": 1.09, "HSE06, relaxed": 1.17}, {"member": "cell 3, site 75", "note": "Its own metals are Ga2. In r²SCAN it would probably ionise first.", "r²SCAN": 0.83, "HSE06": 0.79, "DD-PBE0": 0.79, "HISS": 0.8}, {"member": "cell 4, site 117", "note": "Its own metals are In2.", "r²SCAN": 0.42, "HSE06": 0.53, "DD-PBE0": 0.55, "HISS": 0.64, "HSE06, relaxed": 0.53}, {"member": "cell 4, site 146", "note": "Its own metals are Zn2.", "r²SCAN": 0.79, "HSE06": 0.77, "DD-PBE0": 0.78, "HISS": 0.89, "HSE06, relaxed": 0.76}, {"member": "cell 4, site 157", "note": "Its own metals are Ga2.", "HSE06": 0.39, "DD-PBE0": 0.39, "HSE06, relaxed": 0.38}, {"member": "cell 4, site 93", "note": "Its own metals are InZn. In r²SCAN it would probably ionise first.", "r²SCAN": 1.08, "HSE06": 1.08, "DD-PBE0": 1.09, "HISS": 1.14, "HSE06, relaxed": 1.08}, {"member": "cell 5, site 114", "note": "Its own metals are Ga2. In r²SCAN it would probably ionise first.", "r²SCAN": 0.73, "HSE06": 0.64, "HISS": 0.67}, {"member": "cell 5, site 126", "note": "Its own metals are InGa. In r²SCAN it would probably ionise first.", "r²SCAN": 1.61, "HSE06": 1.65, "DD-PBE0": 1.65, "HISS": 1.66, "HSE06, relaxed": 1.64}, {"member": "cell 5, site 157", "note": "Its own metals are In2. In r²SCAN it would probably ionise first.", "r²SCAN": 0.84, "HSE06": 0.81, "DD-PBE0": 0.8, "HISS": 0.76, "HSE06, relaxed": 0.78}, {"member": "cell 5, site 159", "note": "Its own metals are Zn2.", "r²SCAN": 0.76, "HSE06": 0.84, "DD-PBE0": 0.86, "HISS": 1.0, "HSE06, relaxed": 0.86}, {"member": "cell 6, site 117", "note": "Its own metals are GaZn2.", "r²SCAN": 0.77, "HSE06": 0.69, "DD-PBE0": 0.68, "HISS": 0.58, "HSE06, relaxed": 0.7}, {"member": "cell 6, site 137", "note": "Its own metals are InZn.", "DD-PBE0": 0.47, "HSE06, relaxed": 0.47}, {"member": "cell 6, site 78", "note": "Its own metals are Zn.", "HSE06": 0.79, "DD-PBE0": 0.79, "HISS": 0.78, "HSE06, relaxed": 0.79}, {"member": "cell 7, site 105", "note": "Its own metals are InZn.", "r²SCAN": 0.66, "HSE06": 0.62, "DD-PBE0": 0.6, "HSE06, relaxed": 0.62}, {"member": "cell 7, site 113", "note": "Its own metals are GaZn. In r²SCAN it would probably ionise first.", "r²SCAN": 1.33, "HSE06": 1.39, "DD-PBE0": 1.41, "HISS": 1.57, "HSE06, relaxed": 1.4}, {"member": "cell 7, site 159", "note": "Its own metals are Zn2.", "r²SCAN": 0.48, "HSE06": 0.63, "HISS": 0.95, "HSE06, relaxed": 0.63}, {"member": "cell 7, site 71", "note": "Its own metals are In2. In r²SCAN it would probably ionise first.", "r²SCAN": 0.74, "HSE06": 0.81, "DD-PBE0": 0.83, "HISS": 0.96, "HSE06, relaxed": 0.81}]}, {"quantity": "the barrier of the lowest hop found at charge −1 (from H on metal to a hydroxyl), in eV", "methods_and_checks": ["Plane-wave PAW DFT, in periodic amorphous cells of about 72 metal atoms that a learned potential quenched and r²SCAN relaxed. r²SCAN found the structures, and the hybrids are single points there. DD-PBE0 has 1/ε∞ of exact exchange, and HISS is a double range-separated hybrid. \"HSE06, relaxed\" is no single point, but has each structure converged again in HSE06. At each charge DFT relaxed starting structures about the site, and for a full shell that stayed there a learned potential proposed more. The lowest form at the site was taken, which needn't be the lowest in the cell. Where hops were searched, it then settled, step by step, into any lower minimum that it reaches with its electrons kept, either over less than 0.2 eV or, if that minimum is no hop away, by a way no higher than its lowest hop. Values are for the settled form unless they say otherwise. H was searched throughout one sphere, of radius 3.5 Å about an O, so its forms lie at different places. At +1 it's a hydroxyl. At −1 it was searched as H⁻ on metal, and separately as a hydroxyl beside two electrons that metals trap within 4.2 Å of the H, and a level takes the lower of those in each method unless it says otherwise. That second search mostly began by drawing two metals together as the O between them made way. It had no learned potential, hops or settling, so how fast its form arises is unknown, and charge 0 wasn't started from it. A hop moves an O or H by over 1.5 Å to another site, or changes what an H is bonded to. It keeps any trapped electrons at every minimum and saddle on its way, and in r²SCAN has a barrier back of at least 0.15 eV. Its barrier is r²SCAN's highest saddle over the start, with no zero-point energy or correction for images. Where it has several, those within 0.1 eV of that one were tested too, and some lower ones, as where its prefactor is large. Its rate adds the waiting time over any of them that lengthens the wait by a quarter or more in some method. An untested one may still be the slowest. A rate is along that one way, and counts no time in any minimum but the start. A hop's end may fall further. A single hop may be undone, so these aren't the activation energies of diffusion. A hop is a site's lowest of its sort in r²SCAN, even where the defect would sooner ionise. A site has no value where none of that sort was converged, and may have none where its search suggests a lower one, so those that have one needn't be typical. Nor has it one in a method in which the hop is shallow, with a filled level at its start or a counted saddle over the conduction edge or within 0.3 eV of it. Against the RPA at the same structures, 36 barriers of defects with H were on average 12% lower in r²SCAN, and 7 to 8% in HSE06 and DD-PBE0, while HISS's scattered by 12%. For 24 of bare vacancies, the root mean square difference was 5% in HSE06 and DD-PBE0, 10% in r²SCAN and 14% in HISS. Converged again in cells eight times as large, in r²SCAN at the lower cutoff, 61 barriers moved by 0.10 eV (root mean square; 12% of their mean), and most where the defect rearranges the film widely. Nine more had saddles whose filled level lay over r²SCAN's conduction edge or within 0.3 eV of it, and at least four of those ionised. Even with their electrons kept at the defect, the nine fell by 25% on average (17% in HSE06 at those structures), and two by over 75%. We found no measurement of single hops in a film, or of H⁻'s, so only H⁺'s long-range diffusion was tested. For H⁺ in crystalline In₂O₃, HSE06's diffusivity at 450 °C was 6 times the measured one, within our bar of 30 times, but its activation energy was 44% (0.21 eV) too high, which misses our bar of 25%. In amorphous InGaZnO₄, HSE06's diffusivity (a geometric mean of eight cells) was off from four measured ones by a factor of 12 (from the logarithms' root mean square), within the bar of 30, being about 12 times too low at 100 °C and 19 times too high at 400. Its activation energy was 54% (0.44 eV) over the slope through those four, which misses the bar of 25%, and the other methods' were 46 to 68% over. The search was widened after the first comparison, in which HSE06 had a factor of 14 and 61%. The four are from one study, by way of a later paper's figure, of films rich in H whose ratio we took to be 1:1:1, and don't lie on one line: deuterium's slope up to 200 °C is 0.89 eV, and H's from 300 °C is 1.29. In crystalline ZnO, where we set no bar as measured slopes disagree, HSE06's diffusivity at 300 °C was about 85 times two measured ones, which traps may lower. Models of films' anneals and transistors' drift that were built on like calculations have missed their tests against measurements."], "members": [{"member": "cell 2, site 93", "note": "Its own metals are GaZn.", "HSE06": 1.47, "DD-PBE0": 1.49, "HISS": 1.63, "HSE06, relaxed": 1.46}, {"member": "cell 2, site 97", "note": "Its own metals are In2. In r²SCAN it would probably ionise first.", "HSE06": 1.38, "DD-PBE0": 1.42, "HISS": 1.67, "HSE06, relaxed": 1.38}, {"member": "cell 5, site 126", "note": "Its own metals are InGa. In r²SCAN it would probably ionise first.", "HSE06": 1.63, "DD-PBE0": 1.66, "HISS": 1.89, "HSE06, relaxed": 1.63}, {"member": "cell 7, site 105", "note": "Its own metals are InZn.", "HSE06": 1.89, "DD-PBE0": 1.92, "HISS": 2.12, "HSE06, relaxed": 1.88}], "agreement": {"margin": 0.05, "all methods": {"on_each_member's_sign": {"agree": 4, "disagree": 0}, "on_each_pair's_order": {"agree": 5, "disagree": 0, "too_close_to_tell": 1}}, "DD-PBE0 against HSE06": {"on_each_member's_sign": {"agree": 4, "disagree": 0}, "on_each_pair's_order": {"agree": 6, "disagree": 0}, "mean_difference": 0.03, "mean_absolute_difference_as_percent_of_the_mean_size": 1.9, "mean_absolute_difference_in_changes_between_members_as_percent_of_their_mean_size": 3.6}, "HISS against HSE06": {"on_each_member's_sign": {"agree": 4, "disagree": 0}, "on_each_pair's_order": {"agree": 5, "disagree": 0, "too_close_to_tell": 1}, "mean_difference": 0.235, "mean_absolute_difference_as_percent_of_the_mean_size": 14.8, "mean_absolute_difference_in_changes_between_members_as_percent_of_their_mean_size": 24.9}, "HSE06, relaxed against HSE06": {"on_each_member's_sign": {"agree": 4, "disagree": 0}, "on_each_pair's_order": {"agree": 6, "disagree": 0}, "mean_difference": -0.005, "mean_absolute_difference_as_percent_of_the_mean_size": 0.3, "mean_absolute_difference_in_changes_between_members_as_percent_of_their_mean_size": 2.4}}}]}